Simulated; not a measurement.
{"formula": "Ba2Sn3Sb", "space_group": "Fmmm", "property": "Mössbauer parameters", "of": {"nucleus": "119Sn"}, "method": {"name": "r²SCAN", "program": "dft", "known_error": "In our tests its isomer shifts missed 27 measured ones by 0.12 mm/s on average, and its splittings were typically a quarter off, and too large for tin(II)."}, "notes": ["The parameters are for atoms at rest. Velocities are for the γ ray of 23.87 keV. The splitting has the sign of eQVzz, for the excited level's tabulated quadrupole moment Q of −132 mb (Stone, IAEA, INDC(NDS)-0833, 2021). A site's number counts its element's sites in the structure's order.", "The isomer shift is against CaSnO₃ or SnO₂, from the density at the nucleus by a straight line that is fitted to the measured shifts of 27 sites. How well it ranks similar crystals hasn't been tested.", "Spin–orbit coupling is left out, which can move the gradients at and beside Sn and Sb. In our tests it moved some heavy elements' by next to nothing, and Bi's in Bi₂Se₃ by over half.", "The remaining notes are on the crystal's structure and ground state.", "r²SCAN puts grey tin, the reference for Sn, about 0.1 eV per atom too far below white tin, the metal (against the real difference in Mehl et al., arXiv:2010.07168). So a metal's formation energy can be about 0.1 eV too high for each Sn atom, as our fit to measured intermetallics also finds, with a wide scatter. That changes its energy above the hull only where elemental Sn is a competing phase."], "values": {"sites": {"Sn1": {"isomer_shift_mm_per_s": 2.42, "quadrupole_splitting_mm_per_s": 0.9, "Vzz_1e21_V_per_m2": -10.5, "asymmetry": 0.5, "Vzz_axis": "along a"}, "Sn2": {"isomer_shift_mm_per_s": 2.44, "quadrupole_splitting_mm_per_s": 0.9, "Vzz_1e21_V_per_m2": -10.4, "asymmetry": 0.5, "Vzz_axis": "along a"}}, "mean_isomer_shift_mm_per_s": 2.43}, "structure": {"cell": {"a": 9.741, "b": 10.172, "c": 17.798}, "sites": [["Ba", "8f", 0.25, 0.25, 0.25], ["Ba", "8g", 0.2434, 0, 0], ["Sn", "8i", 0, 0, 0.3355], ["Sn", "16m", 0, 0.2464, 0.4175], ["Sb", "8i", 0, 0, 0.168]], "relaxed_in": "r²SCAN", "starting_structure": "a calculated one from the Alexandria database"}, "ground_state": {"method": "r²SCAN", "program": "dft", "energy_above_hull_meV_per_atom": 111, "magnetic_order": "none"}, "notes_on_the_results": {"notes": ["By Löwdin's projections, Sn1's valence shell holds 1.50 s and 2.70 p electrons, of which the p orbital along the axis of Vzz holds 1.05 electrons, and the two across it 0.83 each on average; Sn2's valence shell holds 1.50 s and 2.68 p electrons, of which the p orbital along the axis of Vzz holds 1.04 electrons, and the two across it 0.82 each on average. These counts move charge from anions to cations, so they compare only between sites with like neighbours, and to about 0.03 electron. In our tests such counts followed large changes of a gradient, but not always those of about 10%. In a few test crystals an s electron was worth about +3.6 mm/s of shift, and a p electron −0.4."]}, "run_times": {"this_property": ["r²SCAN single point with electric field gradients, 2 runs (12 atoms): 19 s (200 k-points) and 32 s (512 k-points) on 16 vCPUs (Intel Xeon).", "r²SCAN single point (12 atoms, 200 k-points): 24 s on 16 vCPUs (Intel Xeon).", "Together these used 20 vCPU-minutes."]}}